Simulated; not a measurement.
{"formula": "BaC2O4", "space_group": "P-1", "property": "relaxed structure and formation energy", "method": {"name": "r²SCAN", "program": "dft", "known_error": "On oxides and halides in our tests, it missed measured formation enthalpies by 0.07 eV per atom and volumes by 1% on average. Its competing phases and elements may have used any of our builds. Put on one zero, their energies agreed within 0.13 meV per atom in nine of ten, but about one magnetic run in fifty ended in another state."}, "notes": ["The hull is built from a list of measured and predicted phases of these elements, in the same method. Most of those were relaxed by a learned potential and then loosely by DFT, which in a few left the potential's cell as it was.", "A label such as C1 counts that element's sites, in the structure's order.", "The formation energy is relative to bcc Ba, graphite and O₂ molecules.", "The gap in r²SCAN is typically 20 to 30% too narrow, by our tests."], "structure": {"cell": {"a": 4.551, "b": 5.12, "c": 8.813, "alpha": 79.38, "beta": 87.11, "gamma": 84.91}, "sites": [["Ba", "2i", 0.1458, 0.5073, 0.2532], ["C", "2i", 0.3659, 0.9994, 0.5601], ["C", "2i", 0.3703, 0.1009, 0.0174], ["O", "2i", 0.2025, 0.2124, 0.552], ["O", "2i", 0.2084, 0.0333, 0.1349], ["O", "2i", 0.3376, 0.7867, 0.6538], ["O", "2i", 0.3426, 0.3215, 0.9267]], "relaxed_in": "r²SCAN", "before_relaxation": {"source": "a calculated one from the Materials Project", "space_group": "P-1", "cell": {"a": 5.015, "b": 8.946, "c": 9.569, "alpha": 88.06, "beta": 78.79, "gamma": 85.44}, "sites": [["Ba", "2i", 0.0202, 0.0785, 0.2644], ["Ba", "2i", 0.0402, 0.5727, 0.2553], ["C", "2i", 0.371, 0.3097, 0.9894], ["C", "2i", 0.4008, 0.816, 0.9939], ["C", "2i", 0.4337, 0.3041, 0.441], ["C", "2i", 0.4806, 0.1808, 0.5576], ["O", "2i", 0.1592, 0.3199, 0.0873], ["O", "2i", 0.187, 0.3571, 0.4488], ["O", "2i", 0.1991, 0.8297, 0.097], ["O", "2i", 0.2843, 0.1678, 0.6615], ["O", "2i", 0.2907, 0.895, 0.4601], ["O", "2i", 0.3637, 0.6588, 0.65], ["O", "2i", 0.4118, 0.3941, 0.8793], ["O", "2i", 0.4313, 0.8929, 0.879]]}}, "values": {"formation_energy_eV_per_atom": -1.966, "energy_above_hull_meV_per_atom": 77, "cohesive_energy_eV_per_atom": 6.06, "band_gap_eV": 3.58, "gap_is_direct": false, "least_direct_gap_eV": 3.72, "density_g_per_cm3": 3.72, "volume_Å3_per_atom": 14.35, "magnetic_order": "none", "dimensions_of_bonding": 3, "is_polar": false, "nearest_neighbours_Å": {"C–O": 1.25, "Ba–O": 2.74}, "neighbours": {"Ba": "9 O (8 at 2.74 to 2.86 and 1 at 3.25 Å)", "C1 and C2": "2 O at 1.25 to 1.26 Å (125 to 127° apart) and 1 C at 1.56 to 1.57 Å", "O1, O2 and O3": "1 C at 1.25 to 1.26 Å and 2 Ba at 2.74 to 2.80 Å", "O4": "1 C at 1.26 Å and 3 Ba (1 at 2.78, 1 at 2.86 and 1 at 3.25 Å)"}, "shortest_distances_of_other_pairs_Å": {"Ba–C": 3.27}, "lowest_mixture_of_other_formulas": [{"formula": "BaCO3", "space_group": "Pnma", "share_of_atoms": 0.714, "formation_energy_eV_per_atom": -2.45, "structure_is_from": "the Materials Project"}, {"formula": "CO2", "space_group": "Pa-3", "share_of_atoms": 0.214, "formation_energy_eV_per_atom": -1.365, "structure_is_from": "the Materials Project"}, {"formula": "C", "share_of_atoms": 0.071}], "energy_above_that_mixture_meV_per_atom": 77}, "notes_on_the_results": {"notes": ["DFT reaches this structure both by itself and after a learned potential has taken the relaxation's first steps. No distortion of lower symmetry was looked for, except any that an order of spins or orbitals brings, so the crystal may be unstable against one.", "The crystal's relaxation began in space group P-1 with 28 atoms in the primitive cell, and ended within 0.03 Å of a smaller cell in that group.", "Through its 9 O, Ba shares edges with 5 Ba, and corners with 2 Ba. That count leaves out C.", "Another structure of this formula, one from the Materials Project in space group P2_12_12_1, lies 11 meV per atom above the crystal.", "No moments survive from a start with parallel spins.", "The band gap is indirect, from a point near k = (0.46, 0.22, −0.34) to the zone-boundary point k = (0, 0.5, 0). The least direct gap lies at the zone-boundary point k = (0, 0.5, 0). Here k is in the reciprocal axes of the conventional cell."]}, "run_times": {"relaxation_and_ground_state": ["The learned potential PET-MAD, first guess at the structure, which DFT may not use (28 atoms): 14 s on 4 vCPUs (Intel Xeon).", "r²SCAN single point, 4 runs: from 6 s (14 atoms, 192 k-points) to 23 s (28 atoms, 32 k-points, spin-polarised) on 16 vCPUs, summing to 55 s.", "r²SCAN relaxation, 5 runs: from 11 s (14 atoms, 60 k-points, 2 steps) to 25 s (28 atoms, 32 k-points, 9 steps) on 16 vCPUs (Intel Xeon), summing to 82 s.", "r²SCAN single point with band energies (14 atoms, 60 k-points, bands at 133 k-points): 10 s on 16 vCPUs (AMD EPYC).", "r²SCAN single point with band energies, 2 runs (14 atoms, 60 k-points): 16 s (bands at 15 k-points) and 30 s (bands at 30 k-points) on 4 vCPUs (Intel Xeon).", "Together these used 43 vCPU-minutes."]}}